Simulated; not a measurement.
{"formula": "SrIrIn4", "space_group": "Cmcm", "property": "plasma frequency and Fermi velocity", "method": {"name": "r²SCAN", "program": "The DFT code and BoltzTraP2 26.3.1", "known_error": "In our tests on 28 metals, its plasma frequencies missed the measured ones by 13% in the median and were mostly too high, most of all in the magnets Fe and FeSn, at 1.7 and 2.6 times the measured."}, "notes": ["BoltzTraP2 interpolated the bands from 855 irreducible k-points. The sums over the Fermi surface are at 300 K, without spin–orbit coupling. The plasma frequency is Drude's, unscreened. All electrons are taken to have one mean free path λ, which isn't calculated. Correlations that make electrons heavier are left out."], "caution": "The crystal's structure or ground state is in some doubt; see the notes after the results.", "values": {"plasma_frequency_eV": 4.3, "rms_fermi_velocity_1e5_m_per_s": 6.37, "resistivity_times_mean_free_path_1e-16_ohm_m2": 18.0, "lowest_plasma_frequency_eV": 3.62, "highest_plasma_frequency_eV": 5.28, "resistivity_times_mean_free_path_along_best_axis_1e-16_ohm_m2": 11.9, "resistivity_times_mean_free_path_along_worst_axis_1e-16_ohm_m2": 24.3}, "structure": {"cell": {"a": 4.532, "b": 17.291, "c": 7.476}, "sites": [["Sr", "4c", 0, 0.3749, 0.25], ["Ir", "4c", 0, 0.7248, 0.25], ["In", "4a", 0, 0, 0], ["In", "4c", 0, 0.5709, 0.25], ["In", "8f", 0, 0.1874, 0.0498]], "relaxed_in": "r²SCAN", "starting_structure": "a calculated one from the Alexandria database"}, "ground_state": {"method": "r²SCAN", "program": "dft", "energy_above_hull_meV_per_atom": 21, "magnetic_order": "none"}, "notes_on_the_results": {"notes": ["The plasma frequency is 5.28 eV along a, 3.81 along c and 3.62 along b, with a root mean square of 4.30. On their own k-mesh, these sums have 0.43 states per eV and atom at the Fermi level.", "The resistivity times λ is 11.9 × 10⁻¹⁶ Ω m² along a, 24.1 along c and 24.3 along b, with a harmonic mean of 18.0.", "The remaining notes are on the crystal's structure and ground state.", "The crystal lies 21 meV per atom above another structure of this formula, one from the Materials Project in space group Pmma."]}, "run_times": {"this_property": ["r²SCAN single point with band energies, 7 runs (12 atoms, 162 k-points): from 12 s (bands at 70 k-points) to 56 s (bands at 352 k-points) on 16 vCPUs, summing to 3.2 min.", "BoltzTraP2, band interpolation and Boltzmann transport, 4 runs (12 atoms, 8 bands): from 5 s (70 irreducible k-points) to 11 s (855 irreducible k-points) on 4 vCPUs (AMD EPYC), summing to 28 s.", "Together these used 53 vCPU-minutes."]}}